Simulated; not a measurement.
{"material": "Ta₃B₄ on ZnSe(110)", "family": "metallic compounds on III–V and II–VI semiconductors", "design": {"semiconductor": "ZnSe", "face": "(110)", "contact": "Ta3B4"}, "name": "Ta₃B₄ on ZnSe(110)", "semiconductor": "ZnSe", "semiconductor_face": "(110)", "contact": "Ta3B4", "contact_structure": "relaxed from COD 1511517", "contact_space_group": "Immm", "spin": "none, so any magnetic order is left out", "terminating_element": null, "segregated_element": null, "method": "Periodic cells of alternating semiconductor and contact, each with two interfaces and its own orientation of the contact, which takes the strain. The learned potential PET-MAD chose each cell's endings and arrangement. Our DFT code then relaxed all but the semiconductor's middle in r²SCAN (PAW, 480 eV). A barrier joins r²SCAN's Fermi level to the bulk's HSE06 band edges through the electrostatic potential in that middle, with spin–orbit coupling in the valence edge. It and the interface energy are means of the cell's two interfaces. The interface energy is against the bulk semiconductor and the strained contact, whose strain energy is the learned potential's, at the chemical potentials given, which are in the middle of any range that is left free, and against the pure element for any added atoms. That with no reservoir has each cell at the potentials that favour it least, of those that the two crystals allow. A relaxation has settled once its forces are under 0.12 eV/Å and the next step promises under 0.03 eV, or once they are under 0.35 eV/Å and two steps have gained under 0.03 eV.", "check_against_measurements": {"summary": "This method failed its comparison with measurements on such contacts. Against 47 published barriers of cleanly laid contacts on III–V crystals, nearly all pure metals and two on an antimony-covered face, it was 0.30 eV off (root mean square), and 0.19 eV too low on average. The difference between two contacts on one crystal was 0.22 eV off, which is worse than the 0.17 eV of predicting none, though the difference between two semiconductors under one metal did beat that. These compounds, the ordered alloys and interface energies are unchecked. So these values are this method's, and aren't known to be a real contact's.", "properties": {}}, "notes": ["with one cell, the barrier is that of the arrangement found, and another search could give a different one", "every interface is clean and at 0 K; the search lets the outer 3 to 4 Å of each crystal mix, which for a reactive metal can take up most or all of the contact, as that may be only 11 Å thick", "the search is short and can miss the lowest arrangement, and the barriers have no image lowering or band bending", "the k-mesh is shifted to leave out the zone's centre, so states at a band's very edge aren't sampled; a negative barrier means that the Fermi level lies in the band, and its size is rough", "VASP supplied the band edges' small steps from the k-mesh to the true extrema, and the spin–orbit shift", "the comparison with measurements above has no II–VI crystal; in a separate one, electron barriers on ZnS, ZnTe and CdTe were nearly 0.4 eV too low"], "caution": "Some of these results are doubtful; see the notes after them.", "electron_barrier_eV": 1.01, "hole_barrier_eV": 1.28, "hse06_band_gap_eV": 2.29, "interface_energy_J_per_m2": 1.92, "interface_energy_with_no_reservoir_J_per_m2": 3.06, "values_are": "means over the cells", "cells_without_a_result": 0, "barrier_standard_error_eV": 0.43, "barrier_standard_error_is": "from the difference between a cell's two interfaces", "chemical_potentials_against_the_elements_eV": {"Zn": -0.85, "Se": -0.85, "Ta": -0.96, "B": -0.72}, "cells": [{"contact_face": "(001)", "contact_strains_percent": [-0.4, -1.6], "area_angstrom2": 90.8, "formula": "B72Se57Ta63Zn52", "electron_barrier_eV": 1.01, "hole_barrier_eV": 1.28, "interface_energy_J_per_m2": 1.92, "rough_electron_barriers_at_the_semiconductors_upper_and_lower_faces_from_the_field_in_its_middle_eV": [1.44, 0.58], "k_mesh": [4, 4, 1], "largest_force_eV_per_angstrom": 0.044, "relaxation_settled": true, "thickest_mixed_layer_angstrom": 0.0, "contact_atoms": 135, "contact_atoms_over_3.6_angstrom_from_the_semiconductors": 103, "structure_from_the_learned_potential": {"lattice_angstrom": [[8.015, 5.667, 0.0], [-8.015, 5.667, 0.0], [3.997, -0.427, 44.123]], "species": ["Ta", "Ta", "Ta", "Ta", "Ta", "Ta", "Ta", "Ta", "Ta", "B", "B", "B", "B", "B", "B", "B", "B", "B", "B", "B", "B", "B", "B", "B", "B", "B", "B", "Ta", "Ta", "Ta", "Ta", "Ta", "Ta", "Ta", "Ta", "Ta", "Se", "Zn", "Se", "Zn", "Se", "Zn", "Se", "Se", "Zn", "Zn", "Se", "Zn", "Se", "Se", "Zn", "Zn", "Se", "Se", "Se", "Se", "Se", "Zn", "Zn", "Zn", "Zn", "Zn", "Zn", "Zn", "Zn", "Se", "Se", "Se", "Se", "Se", "Se", "Se", "Se", "Zn", "Zn", "Zn", "Zn", "Se", "Se", "Se", "Se", "Zn", "Zn", "Zn", "Zn", "Se", "Se", "Se", "Se", "Zn", "Zn", "Zn", "Zn", "Se", "Se", "Se", "Se", "Zn", "Zn", "Zn", "Zn", "Se", "Se", "Se", "Se", "Zn", "Zn", "Zn", "Zn", "Se", "Se", "Se", "Se", "Zn", "Zn", "Zn", "Zn", "Se", "Se", "Se", "Se", "Zn", "Zn", "Zn", "Zn", "Se", "Se", "Se", "Se", "Zn", "Zn", "Zn", "Zn", "Zn", "Zn", "Zn", "Zn", "Se", "Se", "Se", "Se", "Se", "Se", "Se", "Se", "Ta", "Ta", "Ta", "Ta", "Ta", "Ta", "Ta", "Ta", "Ta", "B", "B", "B", "B", "B", "B", "B", "B", "B", "B", "B", "B", "B", "B", "B", "B", "B", "B", "Ta", "Ta", "Ta", "Ta", "Ta", "Ta", "Ta", "Ta", "Ta", "Ta", "Ta", "Ta", "Ta", "Ta", "Ta", "Ta", "Ta", "Ta", "B", "B", "B", "B", "B", "B", "B", "B", "B", "B", "B", "B", "B", "B", "B", "B", "B", "B", "Ta", "Ta", "Ta", "Ta", "Ta", "Ta", "Ta", "Ta", "Ta", "B", "B", "B", "B", "B", "B", "B", "B", "B", "B", "B", "B", "B", "B", "B", "B", "B", "B", "Ta", "Ta", "Ta", "Ta", "Ta", "Ta", "Ta", "Ta", "Ta"], "cartesian_positions_angstrom": [[1.333, 5.877, -18.955], [3.125, 3.381, -18.941], [-5.783, 4.631, -18.935], [0.436, 1.49, -18.937], [4.03, 7.776, -18.945], [-3.113, 6.522, -18.926], [-0.442, 8.408, -18.921], [5.792, 5.264, -18.903], [-1.329, 3.995, -18.901], [1.779, 8.082, -18.209], [-5.338, 6.839, -18.192], [3.573, 5.567, -18.175], [0.891, 3.694, -18.163], [0.018, 10.618, -18.142], [-3.563, 4.312, -18.144], [-2.676, 8.723, -18.127], [-0.876, 6.207, -18.134], [-1.774, 1.801, -18.101], [1.779, 2.429, -17.299], [2.679, 6.82, -17.328], [-4.464, 5.575, -17.206], [0.916, 9.345, -17.199], [-1.776, 7.465, -17.194], [4.452, 4.319, -17.187], [0.019, 4.943, -17.186], [7.149, 6.197, -17.177], [-2.678, 3.064, -17.153], [3.092, 8.963, -16.424], [2.231, 4.649, -16.39], [-2.254, 5.293, -16.37], [-1.292, 9.643, -16.349], [-6.641, 5.92, -16.352], [-4.046, 7.76, -16.329], [0.508, 7.147, -16.339], [4.885, 6.546, -16.311], [-0.429, 2.716, -16.278], [1.792, 2.48, -14.652], [4.641, 4.3, -14.568], [2.695, 6.888, -14.624], [-0.507, 4.946, -14.391], [-0.476, 8.33, -14.244], [-5.007, 4.981, -14.237], [-3.101, 6.546, -14.198], [-1.601, 1.446, -14.155], [0.273, 10.798, -14.016], [-2.017, 2.792, -12.148], [4.118, 4.179, -12.161], [1.983, 2.938, -12.101], [-0.051, 4.328, -12.07], [-4.103, 4.102, -12.026], [1.924, 8.654, -11.476], [-1.882, 8.447, -12.026], [0.021, 10.056, -11.685], [-5.975, 7.173, -10.106], [5.987, 7.155, -10.053], [-2.017, 7.037, -10.065], [2.006, 6.906, -9.925], [-4.043, 5.647, -10.092], [4.107, 5.616, -10.085], [-0.063, 5.608, -9.979], [0.011, 11.527, -9.799], [2.016, 8.487, -7.985], [-1.999, 8.477, -8.025], [-2.052, 2.845, -7.994], [2.038, 2.842, -8.012], [-4.037, 4.28, -8.048], [4.041, 4.252, -8.048], [-0.012, 4.207, -8.002], [0.006, 9.905, -7.984], [2.004, 7.084, -6.011], [-2.004, 7.084, -6.011], [-2.004, 1.417, -6.011], [2.004, 1.417, -6.011], [-4.007, 5.667, -6.011], [0.0, 0.0, -6.011], [0.0, 5.667, -6.011], [4.007, 5.667, -6.011], [-4.007, 4.25, -4.007], [0.0, 9.918, -4.007], [0.0, 4.25, -4.007], [4.007, 4.25, -4.007], [-2.004, 8.501, -4.007], [2.004, 2.834, -4.007], [2.004, 8.501, -4.007], [-2.004, 2.834, -4.007], [-2.004, 7.084, -2.004], [2.004, 1.417, -2.004], [2.004, 7.084, -2.004], [-2.004, 1.417, -2.004], [0.0, 0.0, -2.004], [4.007, 5.667, -2.004], [-4.007, 5.667, -2.004], [0.0, 5.667, -2.004], [0.0, 9.918, 0.0], [4.007, 4.25, 0.0], [-4.007, 4.25, 0.0], [0.0, 4.25, 0.0], [2.004, 2.834, 0.0], [-2.004, 2.834, 0.0], [-2.004, 8.501, 0.0], [2.004, 8.501, 0.0], [2.004, 1.417, 2.004], [-2.004, 1.417, 2.004], [-2.004, 7.084, 2.004], [2.004, 7.084, 2.004], [4.007, 5.667, 2.004], [0.0, 5.667, 2.004], [0.0, 0.0, 2.004], [-4.007, 5.667, 2.004], [4.007, 4.25, 4.007], [0.0, 4.25, 4.007], [0.0, 9.918, 4.007], [-4.007, 4.25, 4.007], [-2.004, 2.834, 4.007], [2.004, 8.501, 4.007], [2.004, 2.834, 4.007], [-2.004, 8.501, 4.007], [-2.004, 1.417, 6.011], [2.004, 7.084, 6.011], [2.004, 1.417, 6.011], [-2.004, 7.084, 6.011], [0.0, 5.667, 6.011], [-4.007, 5.667, 6.011], [4.007, 5.667, 6.011], [0.0, 0.0, 6.011], [-3.991, 4.239, 7.979], [-0.003, 4.201, 7.995], [3.987, 4.227, 7.979], [0.019, 9.905, 7.984], [-2.015, 8.503, 8.022], [2.034, 8.482, 8.038], [-2.006, 2.775, 8.11], [2.0, 2.766, 8.137], [-0.036, 5.966, 9.63], [4.016, 5.869, 9.738], [-4.003, 5.802, 9.851], [0.049, 11.439, 9.841], [-2.048, 7.23, 10.046], [2.015, 7.164, 10.05], [6.068, 7.112, 10.198], [-5.998, 7.143, 10.284], [-3.814, 4.138, 11.721], [0.271, 9.747, 12.001], [4.01, 4.546, 12.053], [-0.25, 5.079, 12.086], [2.625, 9.291, 13.706], [-4.441, 8.051, 13.773], [-2.651, 5.413, 13.702], [-0.87, 2.976, 13.774], [-0.012, 7.354, 13.763], [-1.791, 9.874, 13.792], [4.431, 6.658, 13.778], [-7.167, 6.055, 13.781], [1.803, 4.827, 13.802], [-2.23, 7.66, 14.524], [2.217, 7.046, 14.522], [-4.916, 5.793, 14.538], [6.66, 6.405, 14.535], [1.333, 2.634, 14.534], [-3.112, 3.239, 14.584], [0.432, 9.549, 14.696], [-0.457, 5.147, 14.698], [4.006, 4.517, 14.723], [-4.017, 4.519, 15.481], [-5.796, 7.041, 15.515], [5.783, 7.662, 15.532], [0.444, 3.887, 15.56], [-3.114, 8.92, 15.575], [-0.461, 10.817, 15.562], [1.329, 8.29, 15.556], [-1.345, 6.414, 15.551], [3.106, 5.786, 15.578], [-3.569, 6.714, 16.289], [3.552, 7.989, 16.297], [-0.007, 1.685, 16.306], [1.783, 10.505, 16.323], [-1.8, 4.202, 16.327], [0.886, 6.1, 16.326], [-0.902, 8.603, 16.329], [5.345, 5.469, 16.343], [2.658, 3.566, 16.34], [1.331, 8.298, 18.167], [-1.344, 6.409, 18.166], [-4.015, 4.52, 18.16], [-0.45, 10.819, 18.166], [-3.123, 8.922, 18.167], [-5.793, 7.036, 18.157], [5.78, 7.67, 18.16], [3.11, 5.783, 18.168], [0.438, 3.888, 18.165], [0.882, 6.093, 18.893], [-1.788, 4.204, 18.89], [3.556, 7.984, 18.889], [-0.896, 8.612, 18.892], [-3.57, 6.721, 18.887], [1.775, 10.502, 18.89], [5.335, 5.464, 18.894], [2.666, 3.574, 18.893], [-0.006, 1.686, 18.889], [-0.007, 7.352, 19.86], [-2.68, 5.462, 19.857], [2.666, 9.241, 19.858], [-1.788, 9.87, 19.859], [-4.46, 7.979, 19.858], [-7.129, 6.094, 19.857], [4.446, 6.724, 19.86], [1.773, 4.834, 19.86], [-0.898, 2.944, 19.857], [-2.233, 7.665, 20.756], [-4.903, 5.777, 20.755], [0.442, 9.556, 20.756], [3.999, 4.518, 20.756], [1.331, 2.629, 20.756], [6.674, 6.409, 20.754], [2.221, 7.038, 20.759], [-0.451, 5.147, 20.757], [-3.124, 3.261, 20.755], [-0.006, 7.352, 21.656], [-2.68, 5.461, 21.656], [2.666, 9.241, 21.657], [-1.788, 9.869, 21.652], [-4.462, 7.98, 21.655], [-7.128, 6.093, 21.654], [4.444, 6.722, 21.656], [1.773, 4.832, 21.657], [-0.896, 2.945, 21.654], [-0.896, 8.61, 22.622], [-3.57, 6.721, 22.624], [1.777, 10.5, 22.626], [5.336, 5.462, 22.62], [2.664, 3.573, 22.627], [-0.005, 1.685, 22.622], [3.555, 7.982, 22.626], [0.884, 6.092, 22.626], [-1.788, 4.203, 22.625], [-1.343, 6.407, 23.346], [-4.016, 4.519, 23.355], [1.332, 8.298, 23.352], [-3.126, 8.925, 23.342], [-5.793, 7.036, 23.349], [-0.448, 10.813, 23.338], [3.107, 5.776, 23.352], [0.442, 3.888, 23.355], [5.783, 7.668, 23.344]]}, "structure_relaxed_in_r2scan": {"lattice_angstrom": [[8.015, 5.667, 0.0], [-8.015, 5.667, 0.0], [3.978, -0.416, 44.132]], "species": ["Ta", "Ta", "Ta", "Ta", "Ta", "Ta", "Ta", "Ta", "Ta", "B", "B", "B", "B", "B", "B", "B", "B", "B", "B", "B", "B", "B", "B", "B", "B", "B", "B", "Ta", "Ta", "Ta", "Ta", "Ta", "Ta", "Ta", "Ta", "Ta", "Se", "Zn", "Se", "Zn", "Se", "Zn", "Se", "Se", "Zn", "Zn", "Se", "Zn", "Se", "Se", "Zn", "Zn", "Se", "Se", "Se", "Se", "Se", "Zn", "Zn", "Zn", "Zn", "Zn", "Zn", "Zn", "Zn", "Se", "Se", "Se", "Se", "Se", "Se", "Se", "Se", "Zn", "Zn", "Zn", "Zn", "Se", "Se", "Se", "Se", "Zn", "Zn", "Zn", "Zn", "Se", "Se", "Se", "Se", "Zn", "Zn", "Zn", "Zn", "Se", "Se", "Se", "Se", "Zn", "Zn", "Zn", "Zn", "Se", "Se", "Se", "Se", "Zn", "Zn", "Zn", "Zn", "Se", "Se", "Se", "Se", "Zn", "Zn", "Zn", "Zn", "Se", "Se", "Se", "Se", "Zn", "Zn", "Zn", "Zn", "Se", "Se", "Se", "Se", "Zn", "Zn", "Zn", "Zn", "Zn", "Zn", "Zn", "Zn", "Se", "Se", "Se", "Se", "Se", "Se", "Se", "Se", "Ta", "Ta", "Ta", "Ta", "Ta", "Ta", "Ta", "Ta", "Ta", "B", "B", "B", "B", "B", "B", "B", "B", "B", "B", "B", "B", "B", "B", "B", "B", "B", "B", "Ta", "Ta", "Ta", "Ta", "Ta", "Ta", "Ta", "Ta", "Ta", "Ta", "Ta", "Ta", "Ta", "Ta", "Ta", "Ta", "Ta", "Ta", "B", "B", "B", "B", "B", "B", "B", "B", "B", "B", "B", "B", "B", "B", "B", "B", "B", "B", "Ta", "Ta", "Ta", "Ta", "Ta", "Ta", "Ta", "Ta", "Ta", "B", "B", "B", "B", "B", "B", "B", "B", "B", "B", "B", "B", "B", "B", "B", "B", "B", "B", "Ta", "Ta", "Ta", "Ta", "Ta", "Ta", "Ta", "Ta", "Ta"], "cartesian_positions_angstrom": [[1.358, 5.868, -18.958], [3.145, 3.371, -18.95], [-5.758, 4.624, -18.927], [0.456, 1.47, -18.939], [4.049, 7.765, -18.949], [-3.092, 6.513, -18.926], [-0.43, 8.397, -18.916], [5.814, 5.253, -18.91], [-1.308, 3.984, -18.909], [1.803, 8.073, -18.179], [-5.32, 6.826, -18.178], [3.592, 5.555, -18.184], [0.916, 3.684, -18.166], [0.037, 10.604, -18.114], [-3.544, 4.307, -18.126], [-2.66, 8.713, -18.118], [-0.861, 6.191, -18.129], [-1.752, 1.786, -18.083], [1.793, 2.423, -17.305], [2.703, 6.802, -17.333], [-4.444, 5.567, -17.193], [0.941, 9.336, -17.172], [-1.762, 7.45, -17.192], [4.465, 4.314, -17.194], [0.042, 4.934, -17.192], [7.166, 6.187, -17.15], [-2.659, 3.056, -17.142], [3.117, 8.958, -16.41], [2.263, 4.636, -16.353], [-2.224, 5.278, -16.361], [-1.288, 9.64, -16.335], [-6.621, 5.908, -16.328], [-4.04, 7.773, -16.329], [0.519, 7.121, -16.34], [4.906, 6.508, -16.3], [-0.403, 2.734, -16.284], [1.804, 2.373, -14.648], [4.732, 4.335, -14.546], [2.707, 6.906, -14.641], [-0.415, 4.983, -14.432], [-0.427, 8.3, -14.241], [-5.025, 4.984, -14.217], [-3.118, 6.529, -14.213], [-1.623, 1.571, -14.157], [0.188, 10.864, -14.023], [-2.042, 2.845, -12.13], [4.093, 4.172, -12.16], [1.964, 2.934, -12.116], [-0.051, 4.338, -12.078], [-4.148, 4.109, -12.005], [1.858, 8.664, -11.477], [-1.902, 8.421, -12.076], [-0.036, 10.079, -11.689], [-5.991, 7.181, -10.089], [5.972, 7.17, -10.039], [-2.028, 7.041, -10.062], [1.996, 6.911, -9.919], [-4.06, 5.656, -10.092], [4.105, 5.612, -10.111], [-0.072, 5.607, -9.987], [-0.007, 11.536, -9.799], [2.01, 8.486, -7.991], [-2.008, 8.478, -8.032], [-2.062, 2.852, -7.992], [2.034, 2.85, -8.013], [-4.045, 4.284, -8.039], [4.036, 4.261, -8.05], [-0.019, 4.212, -7.996], [0.001, 9.907, -7.978], [2.004, 7.084, -6.011], [-2.004, 7.084, -6.011], [-2.004, 1.417, -6.011], [2.004, 1.417, -6.011], [-4.007, 5.667, -6.011], [0.0, 0.0, -6.011], [0.0, 5.667, -6.011], [4.007, 5.667, -6.011], [-4.007, 4.25, -4.007], [0.0, 9.918, -4.007], [0.0, 4.25, -4.007], [4.007, 4.25, -4.007], [-2.004, 8.501, -4.007], [2.004, 2.834, -4.007], [2.004, 8.501, -4.007], [-2.004, 2.834, -4.007], [-2.004, 7.084, -2.004], [2.004, 1.417, -2.004], [2.004, 7.084, -2.004], [-2.004, 1.417, -2.004], [0.0, 0.0, -2.004], [4.007, 5.667, -2.004], [-4.007, 5.667, -2.004], [0.0, 5.667, -2.004], [0.0, 9.918, 0.0], [4.007, 4.25, 0.0], [-4.007, 4.25, 0.0], [0.0, 4.25, 0.0], [2.004, 2.834, 0.0], [-2.004, 2.834, 0.0], [-2.004, 8.501, 0.0], [2.004, 8.501, 0.0], [2.004, 1.417, 2.004], [-2.004, 1.417, 2.004], [-2.004, 7.084, 2.004], [2.004, 7.084, 2.004], [4.007, 5.667, 2.004], [0.0, 5.667, 2.004], [0.0, 0.0, 2.004], [-4.007, 5.667, 2.004], [4.007, 4.25, 4.007], [0.0, 4.25, 4.007], [0.0, 9.918, 4.007], [-4.007, 4.25, 4.007], [-2.004, 2.834, 4.007], [2.004, 8.501, 4.007], [2.004, 2.834, 4.007], [-2.004, 8.501, 4.007], [-2.004, 1.417, 6.011], [2.004, 7.084, 6.011], [2.004, 1.417, 6.011], [-2.004, 7.084, 6.011], [0.0, 5.667, 6.011], [-4.007, 5.667, 6.011], [4.007, 5.667, 6.011], [0.0, 0.0, 6.011], [-3.994, 4.24, 7.978], [-0.019, 4.195, 7.992], [3.976, 4.215, 7.966], [0.016, 9.897, 7.974], [-2.02, 8.504, 8.021], [2.033, 8.476, 8.051], [-2.018, 2.76, 8.137], [1.982, 2.766, 8.15], [-0.061, 5.956, 9.645], [4.013, 5.846, 9.74], [-4.034, 5.828, 9.847], [0.039, 11.414, 9.849], [-2.07, 7.248, 10.054], [2.009, 7.141, 10.056], [6.066, 7.085, 10.234], [-6.03, 7.147, 10.318], [-3.84, 4.138, 11.68], [0.322, 9.685, 11.994], [4.0, 4.545, 12.045], [-0.3, 5.099, 12.082], [2.621, 9.294, 13.663], [-4.421, 8.064, 13.753], [-2.642, 5.398, 13.645], [-0.837, 2.99, 13.769], [-0.006, 7.365, 13.742], [-1.79, 9.859, 13.742], [4.416, 6.645, 13.764], [-7.185, 6.04, 13.745], [1.799, 4.847, 13.77], [-2.226, 7.661, 14.497], [2.218, 7.051, 14.511], [-4.911, 5.799, 14.495], [6.663, 6.405, 14.499], [1.344, 2.638, 14.502], [-3.108, 3.24, 14.545], [0.431, 9.548, 14.692], [-0.44, 5.155, 14.705], [4.01, 4.523, 14.72], [-4.013, 4.52, 15.439], [-5.793, 7.043, 15.466], [5.788, 7.66, 15.488], [0.456, 3.892, 15.546], [-3.106, 8.922, 15.551], [-0.463, 10.813, 15.534], [1.329, 8.293, 15.536], [-1.339, 6.416, 15.521], [3.105, 5.788, 15.562], [-3.572, 6.714, 16.264], [3.562, 7.994, 16.281], [-0.002, 1.684, 16.281], [1.783, 10.512, 16.304], [-1.792, 4.197, 16.307], [0.891, 6.105, 16.328], [-0.9, 8.602, 16.327], [5.347, 5.474, 16.33], [2.667, 3.563, 16.325], [1.336, 8.299, 18.158], [-1.344, 6.407, 18.159], [-4.01, 4.518, 18.15], [-0.442, 10.817, 18.155], [-3.12, 8.925, 18.157], [-5.787, 7.037, 18.146], [5.785, 7.668, 18.148], [3.112, 5.781, 18.156], [0.437, 3.889, 18.157], [0.884, 6.094, 18.888], [-1.787, 4.205, 18.885], [3.561, 7.985, 18.881], [-0.891, 8.614, 18.886], [-3.566, 6.722, 18.882], [1.781, 10.501, 18.885], [5.341, 5.462, 18.883], [2.667, 3.576, 18.883], [-0.003, 1.686, 18.876], [-0.003, 7.354, 19.85], [-2.679, 5.461, 19.844], [2.672, 9.242, 19.844], [-1.782, 9.872, 19.846], [-4.458, 7.98, 19.846], [-7.124, 6.095, 19.842], [4.451, 6.725, 19.848], [1.776, 4.834, 19.848], [-0.895, 2.945, 19.843], [-2.23, 7.667, 20.751], [-4.901, 5.778, 20.754], [0.446, 9.558, 20.755], [4.002, 4.52, 20.755], [1.332, 2.631, 20.752], [6.676, 6.41, 20.75], [2.223, 7.04, 20.755], [-0.45, 5.148, 20.755], [-3.12, 3.258, 20.75], [-0.001, 7.353, 21.663], [-2.677, 5.461, 21.664], [2.671, 9.245, 21.663], [-1.785, 9.871, 21.656], [-4.459, 7.982, 21.66], [-7.122, 6.095, 21.658], [4.447, 6.726, 21.663], [1.776, 4.832, 21.664], [-0.892, 2.946, 21.663], [-0.894, 8.61, 22.619], [-3.566, 6.721, 22.62], [1.781, 10.5, 22.623], [5.342, 5.467, 22.622], [2.666, 3.572, 22.626], [-0.0, 1.687, 22.62], [3.558, 7.984, 22.628], [0.887, 6.094, 22.625], [-1.785, 4.205, 22.624], [-1.341, 6.41, 23.352], [-4.01, 4.519, 23.363], [1.336, 8.298, 23.359], [-3.122, 8.928, 23.346], [-5.788, 7.037, 23.355], [-0.444, 10.815, 23.342], [3.109, 5.777, 23.357], [0.442, 3.891, 23.362], [5.786, 7.669, 23.351]]}}], "notes_on_the_results": {"notes": ["in cell 1 the two interfaces together are rich in the semiconductor's anions, as the search could choose among a face's endings and add atoms; a real contact with fewer to draw on could have another barrier", "the search could add or remove atoms at the chemical potentials given, as if from a reservoir, and the interface energy includes what that gained; had the two crystals been their only source, with pure elements left over, the same cells would give 3.06 J/m², or less if those elements reacted in turn", "the calculated gap is 0.2 to 0.4 eV narrower than the measured one"]}, "run_times": ["structure search with the learned potential PET-MAD, 3 runs (166 to 255 atoms): 830 to 1,288 s each on 16 vCPUs (AMD EPYC, Intel Xeon).", "r²SCAN relaxation in our DFT code (244 atoms): 1,220 s on 60 vCPUs (Intel Xeon).", "r²SCAN single point in our DFT code (244 atoms): 1,190 s on 60 vCPUs (AMD EPYC)."]}